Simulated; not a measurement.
{"formula": "Y2MnCrO6", "space_group": "P2_1/c", "property": "band gap and magnetic moments under pressure", "method": {"name": "r²SCAN+U (U = 1.7 eV on Mn and 1 eV on Cr), from cells of slightly less and more volume with the shape and atoms relaxed, at 0 K", "program": "dft", "known_error": "In our tests of r²SCAN on nine mostly stiff crystals without moments, the gap's dE/d ln V was on average 1.0 eV from the measured one and its dE/dP 7 meV per GPa, though a soft crystal's error per GPa can be many times that, and those tests say nothing of a magnet's slopes."}, "notes": ["The remaining notes are on the crystal's structure and ground state.", "In our tests on oxides, the gap in r²SCAN with a U missed measured ones by 0.5 eV on average, and was about as often too wide as too narrow.", "r²SCAN+U can choose the wrong magnetic order, or give one to a crystal that really has none."], "caution": "Some of these results are doubtful; see the notes after them.", "values": {"gap_slope_with_pressure_meV_per_GPa": 1.2, "gap_slope_with_log_volume_eV": -0.24, "least_direct_gap_slope_with_log_volume_eV": -0.89, "log_moment_slope_with_log_volume": 0.26, "hydrostatic_bulk_modulus_GPa": 195}, "structure": {"cell": {"a": 5.291, "b": 5.679, "c": 9.047, "beta": 125.21}, "sites": [["Y", "4e", 0.2696, 0.0741, 0.7506], ["Mn", "2a", 0, 0, 0], ["Cr", "2d", 0.5, 0, 0.5], ["O", "4e", 0.1359, 0.0373, 0.2445], ["O", "4e", 0.2534, 0.6838, 0.0568], ["O", "4e", 0.3649, 0.1953, 0.0524]], "relaxed_in": "r²SCAN+U (U = 1.7 eV on Mn and 1 eV on Cr)", "starting_structure": "a calculated one from the Materials Project"}, "ground_state": {"method": "r²SCAN+U", "program": "dft", "energy_above_hull_meV_per_atom": 26, "band_gap_eV": 1.12, "magnetic_order": "antiferromagnetic"}, "notes_on_the_results": {"notes": ["With 2% less and more volume (steps of 0.02 in ln V), and the shape and atoms relaxed, in the same magnetic order, the pressure changes by +4.08 and −3.72 GPa, which is a bulk modulus of 195 GPa. Each 1% of volume changes a by 0.35%, b by 0.32% and c by 0.31%, and the angles too.", "The r²SCAN+U gap changes by +5 meV when squeezed and by −5 meV when stretched, so dE/d ln V is −0.24 eV and dE/dP is 1.2 meV per GPa.", "The least direct gap changes by +18 meV when squeezed and by −18 meV when stretched, so its dE/d ln V is −0.89 eV and its dE/dP is 4.6 meV per GPa.", "The integral of the spin density's size, which is 0.71 μB per atom, changes by −0.50% when squeezed and by +0.53% when stretched, so d ln m/d ln V is 0.26.", "In this method a strain lowers the structure's energy, so it is mechanically unstable, and these results are for it with its symmetry kept.", "A slope of under 1 eV in the volume is within the method's error, so even its sign is unsure.", "The remaining notes are on the crystal's structure and ground state.", "Another structure of this formula, one from the Materials Project in space group P2_1/c too but with its atoms arranged differently, lies 17 meV per atom below the crystal."]}, "run_times": {"this_property": ["r²SCAN+U relaxation in a fixed cell, 9 runs (40 atoms, 100 k-points, spin-polarised): from 95 s (1 step) to 4.6 min (5 steps) on 16 vCPUs (AMD EPYC), summing to 31 min.", "r²SCAN+U single point with band energies, 3 runs (40 atoms, 100 k-points, spin-polarised): from 1.9 min (bands at 33 k-points) to 2.2 min (bands at 53 k-points) on 16 vCPUs (AMD EPYC), summing to 6.3 min.", "Together these used 10 vCPU-hours."]}}